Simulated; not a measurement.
{"formula": "CuAl2", "space_group": "Pnma", "property": "plasma frequency and Fermi velocity", "method": {"name": "r²SCAN", "program": "The DFT code and BoltzTraP2 26.3.1", "known_error": "In our tests on 28 metals, its plasma frequencies missed the measured ones by 13% in the median and were mostly too high, most of all in the magnets Fe and FeSn, at 1.7 and 2.6 times the measured."}, "notes": ["BoltzTraP2 interpolated the bands from 1304 irreducible k-points. The sums over the Fermi surface are at 300 K, without spin–orbit coupling. The plasma frequency is Drude's, unscreened. All electrons are taken to have one mean free path λ, which isn't calculated. Correlations that make electrons heavier are left out."], "values": {"plasma_frequency_eV": 7.76, "rms_fermi_velocity_1e5_m_per_s": 11.2, "resistivity_times_mean_free_path_1e-16_ohm_m2": 9.61, "lowest_plasma_frequency_eV": 5.84, "highest_plasma_frequency_eV": 8.73, "resistivity_times_mean_free_path_along_best_axis_1e-16_ohm_m2": 7.67, "resistivity_times_mean_free_path_along_worst_axis_1e-16_ohm_m2": 16.3}, "structure": {"cell": {"a": 6.119, "b": 3.834, "c": 7.455}, "sites": [["Cu", "4c", 0.2526, 0.25, 0.1443], ["Al", "4c", 0.0471, 0.25, 0.833], ["Al", "4c", 0.1491, 0.25, 0.4543]], "relaxed_in": "r²SCAN", "starting_structure": "a calculated one from the Alexandria database"}, "ground_state": {"method": "r²SCAN", "program": "dft", "energy_above_hull_meV_per_atom": 115, "magnetic_order": "none"}, "notes_on_the_results": {"notes": ["The plasma frequency is 8.73 eV along a, 8.38 along b and 5.84 along c, with a root mean square of 7.76. On their own k-mesh, these sums have 0.27 states per eV and atom at the Fermi level.", "The resistivity times λ is 7.67 × 10⁻¹⁶ Ω m² along a, 8.31 along b and 16.3 along c, with a harmonic mean of 9.61.", "The remaining notes are on the crystal's structure and ground state.", "The crystal lies 115 meV per atom above another structure of this formula, one from the Materials Project in space group Fm-3m."]}, "run_times": {"this_property": ["r²SCAN single point with band energies, 8 runs (12 atoms, 240 k-points): from 7 s (bands at 84 k-points) to 18 s (bands at 320 k-points) on 16 vCPUs (AMD EPYC), summing to 89 s.", "BoltzTraP2, band interpolation and Boltzmann transport, 4 runs (12 atoms, 8 bands): from 14 s (84 irreducible k-points) to 23 s (1,304 irreducible k-points) on 4 vCPUs, summing to 72 s.", "Together these used 29 vCPU-minutes."]}}